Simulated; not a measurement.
{"formula": "CdZn3Se4", "space_group": "P-43m", "property": "point defect", "of": {"defect": "interstitial H"}, "method": {"name": "DD-RSH-CAM supercell at one k-point, with the atoms held where r²SCAN left them after a search in PBEsol, and corrected for its size", "program": "VASP 6.6.1, with our DFT code for the band gap and the permittivities, and pydefect 0.10.1 for the correction", "known_error": "Hydrogen's levels were 0.13 eV from measured ones on average in eight semiconductors."}, "notes": ["Charges from +1 to −1 were calculated, in a supercell of 48 atoms whose images lie 10.0 Å apart. There, at one mean-value k-point, away from Γ, VASP relaxed ten defect structures with PBEsol, and then, with r²SCAN, the best at each charge that the defect held. A relaxation stops, often at its first step in the second functional, once it is predicted to gain under 4 meV more in the first or 8 meV in the second, and that gain is counted. One that runs out of steps may have up to 50 meV left. The size correction (after Kumagai and Oba) uses a static permittivity of 9.7.", "VASP then ran DD-RSH-CAM on four of the defect's structures and on the perfect cell, with the atoms held. Those are the states that were stable in r²SCAN or might become so, and the hybrid hasn't tested any other charge. The valence-band top is the perfect cell's highest level, moved by r²SCAN's step from its k-point to the true top, and the gap of 2.7 eV is DD-RSH-CAM's by our DFT code. DD-RSH-CAM's share of exact exchange falls from 100% at short range to 16% at long range, which is the inverse of the crystal's electronic permittivity, and is half way between at 0.4 Å.", "Only its likeliest places were calculated, so a lower one may have been missed. Only the nearest neighbours are listed, so longer bonds may be left out.", "The remaining notes are on the crystal's structure and ground state.", "The gap in r²SCAN is typically 20 to 30% too narrow, by our tests."], "caution": "The crystal's structure or ground state is in some doubt; see the notes after the results.", "values": {"host_band_gap_eV": 2.7, "stable_charges": [1, -1], "transition_levels": [{"charges": "+1/-1", "above_valence_band_eV": 2.08, "below_conduction_band_eV": 0.63}]}, "structure": {"cell": {"a": 5.783}, "sites": [["Cd", "1a", 0, 0, 0], ["Zn", "3c", 0, 0.5, 0.5], ["Se", "4e", 0.2615, 0.2615, 0.2615]], "relaxed_in": "r²SCAN", "starting_structure": "a calculated one from the Materials Project"}, "ground_state": {"method": "r²SCAN", "program": "our DFT code", "energy_above_hull_meV_per_atom": 14, "magnetic_order": "none"}, "notes_on_the_results": {"notes": ["As the Fermi level rises through the gap, the defect's charge goes from +1 to −1. (+1/−1) lies 2.08 eV above the valence-band top and 0.63 eV below the conduction-band bottom. It takes more than one electron at once (negative U), and there the charge 0 lies 0.61 eV higher by a hydrogen-like estimate.", "Counting from the valence-band top, the study from r²SCAN's energies, in HSE06's gap of 2.1 eV, has (+1/−1) at 1.62 eV. That puts (+1/−1) 0.48 eV below HSE06's conduction-band bottom.", "At a charge of +1, it has 1 Se at 1.49 Å, and one Zn atom has moved 0.7 Å away from it. At a charge of −1, it has 2 Zn at 1.76 to 1.79 Å, and 2 Zn atoms have moved 0.6 to 0.7 Å towards it.", "The remaining notes are on the crystal's structure and ground state.", "Learned potentials relaxed some other structures of this formula and put them higher, and DFT didn't calculate them, so one may still be lower."]}, "run_times": {"this_property": ["Our DFT code, r²SCAN DFPT permittivity and Born charges with their ground state (8 atoms, 5×5×5 k-mesh, 7×7×7 k-mesh for the density and further k-points of its own for the field's response): 71 s on 4 vCPUs (AMD EPYC).", "Our DFT code, RPA@r²SCAN dielectric matrix at one q-point with its ground state (8 atoms, 4 k-points, 807 empty bands, 150 eV screening cutoff): 13 s on 16 vCPUs (AMD EPYC).", "Our DFT code, DD-RSH-CAM single point (8 atoms, 54 k-points): 25 s on 16 vCPUs (AMD EPYC).", "Our DFT code, r²SCAN single point (8 atoms, 54 k-points): 6 s on 4 vCPUs (Intel Xeon).", "Our DFT code, HSE06 single point (8 atoms, 54 k-points): 16 s on 16 vCPUs (Intel Xeon).", "Our DFT code, r²SCAN single point with band energies (8 atoms, 5×5×5 k-mesh, bands at 4 k-points): 6 s on 4 vCPUs (Intel Xeon).", "Our DFT code, r²SCAN DFPT Γ-point phonons, permittivity and Born charges with their ground state (8 atoms, 5×5×5 k-mesh, 7×7×7 k-mesh for the density and further k-points of its own for the field's response): 54 s on 16 vCPUs (Intel Xeon).", "pydefect, finite-size charge corrections, 16 runs: 2 to 4 s each on 4 vCPUs (AMD EPYC), summing to 45 s.", "Its runs, timed or not, include those on the perfect crystal, and the semilocal search for the defect's structures."]}}